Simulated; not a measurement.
{"formula": "Pr2O3", "space_group": "P-3m1", "property": "dielectric response", "method": {"name": "r²SCAN perturbation theory, at 0 K", "program": "our DFT code", "known_error": "In our tests against measurements, in r²SCAN, electronic permittivities of main-group and closed-shell compounds were typically 4% too high (65 crystals), and static ones from 20 to 40 were 16% off (20, mostly measured at room temperature); in oxides with 4f in the core, three electronic ones were within 7% and four static ones under 30 were 1 to 22% off."}, "notes": ["The indices and the reflectance, at normal incidence, hold well below the gap and above the vibrations, and the polarisability is by Clausius and Mossotti's relation. A single permittivity is a mean over directions, and the single index and the reflectance follow from the mean electronic permittivity. The principal indices are listed lowest first, and the birefringence is their spread.", "Tensors have x along a and y in the plane of a and b, and a Born tensor is that of the atom at its site's listed position, with a row for each direction of the field. An element's sites are numbered in the structure's order.", "The listed frequencies are harmonic, at Γ and transverse, with each degenerate set given once. Stability away from Γ wasn't calculated.", "The remaining notes are on the crystal's structure and ground state.", "Pr is calculated as trivalent, with its 4f electrons held in the core, so their moment and levels are left out. Its PAW file is pslibrary's, regenerated with an added f projector that was set by agreement with VASP.", "Pr's filled 4f level can really lie above the anions' bands, and narrow the gap greatly.", "The gap in r²SCAN is usually too narrow, unless a real 4f level lies inside it."], "structure": {"cell": {"a": 3.895, "c": 6.086}, "sites": [["Pr", "2d", "1/3", "2/3", 0.2476], ["O", "1a", 0, 0, 0], ["O", "2d", "1/3", "2/3", 0.6453]], "relaxed_in": "r²SCAN", "starting_structure": "a calculated one from the Materials Project"}, "values": {"static_permittivity": 20.8, "electronic_permittivity": 4.42, "ionic_permittivity": 16.4, "refractive_index": 2.1, "principal_refractive_indices": [2.081, 2.115, 2.115], "birefringence": 0.034, "reflectance_below_the_gap": 0.126, "electronic_polarisability_Å3_per_formula_unit": 10.2, "static_permittivity_tensor": [[21.4, 0, 0], [0, 21.4, 0], [0, 0, 19.7]], "electronic_permittivity_tensor": [[4.47, 0, 0], [0, 4.47, 0], [0, 0, 4.33]], "born_charges_e": [{"site": "Pr", "mean": 3.95, "tensor": [[4.07, 0, 0], [0, 4.07, 0], [0, 0, 3.71]]}, {"site": "O1", "mean": -2.61, "tensor": [[-2.66, 0, 0], [0, -2.66, 0], [0, 0, -2.49]]}, {"site": "O2", "mean": -2.65, "tensor": [[-2.74, 0, 0], [0, -2.74, 0], [0, 0, -2.47]]}], "infrared_active_frequencies_cm-1": [199, 225, 417, 455], "permittivity_that_each_adds": [9.7, 5.02, 1.59, 0.1], "other_optical_frequencies_cm-1": [106, 201, 424, 454], "highest_polar_longitudinal_frequency_cm-1": 582}, "measured": ["Measured: highest zone-centre phonon 413 cm⁻¹ (single crystal, Raman spectroscopy).", "Measured: static permittivity 14.9 (hexagonal, bulk value)."], "ground_state": {"method": "r²SCAN", "program": "our DFT code", "energy_above_hull_meV_per_atom": 0, "magnetic_order_without_4f_moments": "none"}, "notes_on_the_results": {"notes": ["Of the 16.4 that the ions add to the mean permittivity, 9.70 comes from the vibration at 199 cm⁻¹ (kinetic energy 91% O), 5.02 from that at 225 cm⁻¹ (87% O and 13% Pr) and 1.59 from that at 417 cm⁻¹ (94% O). The polar vibrations' mean frequency, weighted by what each adds and taken over inverse squares, is 216 cm⁻¹.", "The lowest optical vibration's kinetic energy is 97% Pr, and the highest one's 99% O.", "The structure's symmetry forbids piezoelectricity."]}, "run_times": {"this_property": ["Our DFT code, r²SCAN DFPT Γ-point phonons, permittivity and Born charges with their ground state (5 atoms, 144 k-points, 144-point k-mesh for the field's response in a reduced basis, 864-point k-mesh for the sum of the electric susceptibility): 2.1 min on 4 vCPUs (Intel Xeon)."]}}